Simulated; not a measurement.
{"formula": "NiAuF5", "space_group": "C2/c", "property": "band gap", "method": {"name": "HSE06, without phonons or spin–orbit coupling, but for the values that name the coupling", "program": "dft", "known_error": "In our tests on 44 magnetic insulators of 3d metals, HSE06 missed the measured gap, mostly an edge of absorption, by 0.7 eV on average, and was usually too wide."}, "notes": ["HSE06's band edges were sought on its k-mesh, at points where the ground state's bands lie at or near their edges, and where its own levels pointed to a narrower gap. So a place that symmetry doesn't fix is usually taken from those bands, and is only rough.", "Excitations within a partly filled d shell can absorb light far below this gap.", "That is with the moments along c, and is only an estimate, since a magnet's band edges may be other states in the two methods.", "Coordinates of k are in the reciprocal axes of the conventional cell.", "The remaining notes are on the crystal's structure and ground state.", "r²SCAN+U can choose the wrong magnetic order, or give one to a crystal that really has none."], "structure": {"cell": {"a": 6.108, "b": 8.353, "c": 7.173, "beta": 96.43}, "sites": [["Ni", "4a", 0, 0, 0], ["Au", "4e", 0, 0.3702, 0.25], ["F", "4e", 0, 0.8987, 0.25], ["F", "8f", 0.1325, 0.1896, 0.3874], ["F", "8f", 0.1648, 0.4626, 0.9006]], "relaxed_in": "r²SCAN+U (U = 2.4 eV on Ni)", "starting_structure": "a calculated one from the Alexandria database"}, "values": {"band_gap_eV": 3.23, "gap_type": "indirect", "valence_top_at": "zone-boundary point k = (0.5, 0.5, 0)", "conduction_bottom_at": "zone-boundary point k = (0.5, 0.5, −0.5)", "least_direct_gap_eV": 3.28, "least_direct_gap_at": "near k = (0.34, 0.39, −0.05)", "band_gap_with_spin_orbit_eV": 3.28, "sizes_of_the_largest_moments_within_atomic_spheres_μB": {"Ni": 1.75}}, "ground_state": {"method": "r²SCAN+U", "program": "dft", "energy_above_hull_meV_per_atom": 98, "band_gap_eV": 2.01, "band_gap_with_spin_orbit_eV": 2.06, "magnetic_order": "antiferromagnetic"}, "notes_on_the_results": {"notes": ["The gap with spin–orbit coupling is HSE06's, plus the 0.05 eV that the coupling adds to the gap in r²SCAN+U on this structure."]}, "run_times": {"this_property": ["HSE06 single point with band energies (14 atoms, 45 k-points, bands at 9 k-points, spin-polarised): 61 s on 16 vCPUs (AMD EPYC)."]}}